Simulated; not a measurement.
{"formula": "Ca5Pu3N8", "space_group": "R-3m", "property": "orbital make-up of the electronic states", "method": {"name": "r²SCAN, with Löwdin's projections of the states", "program": "our DFT code", "known_error": "In our tests on 61 crystals, our DFT code and VASP agreed within 0.05 eV on a centre and 1 point on a share nine times in ten, but another choice of orbitals often changes a share by 10 to 60% of itself, and typically moves a centre by 0.1 eV, or by 0.3 for an early metal's d and 0.7 for a metal's p."}, "notes": ["Our DFT code projects the states on free atoms' orbitals, made orthogonal by Löwdin's method, and our own script averages over energy, so counts and shares are approximate.", "A shell's centre is the mean energy of the middle 80% of its filled states, over all its element's atoms, and its marks are the means around their 10% and 90% points. Its count includes its share of the bonds, so a formally empty shell has one too.", "What a shell has below the lowest energy that is counted, as in the 2s bands of N, O and F, is left out, so its count can be short.", "Energies are from the Fermi level, and states are counted down to −12 eV. A shell may have gaps between its marks, so its centre is a mean and needn't be a level. Weight in a distant band can pull a mark far out, and the centre too.", "In reality the 5f states of Pu are much changed by spin–orbit coupling and by correlation, which are left out, so their figures are only a rough guide.", "Densities of states are of both spins, and are converged to about 5%, except beside narrow peaks and in dips. Those at the Fermi level are averaged over about 0.1 eV, so beside a steep edge they take in its tail.", "The rest of the states lies in shells that aren't named, such as most elements' outer s, or in no orbital, as between the atoms. Most metals' empty p shells aren't projected on, so their neighbours' counts and shares take in part of that weight.", "The empty d shell of Ca is projected on for the shares, and not for the counts.", "The d shells of Ca and Pu are wide enough to take in part of the neighbours' states, so their weight in the filled states and at the Fermi level can be too high.", "The remaining notes are on the crystal's structure and ground state.", "A partly filled 5f shell has several states in r²SCAN, and a calculation can end in one that is up to 0.1 eV per atom above the lowest, with another gap and another ranking of the magnetic orders. In our tests, r²SCAN's volumes for metals with moments on plutonium ran from 6% too small to 10% too large.", "The ground state's moments on plutonium are the spins alone, without the orbital moments that spin–orbit coupling brings. The real moments on plutonium, and their order, may be quite different, and in many such metals they vanish.", "DFT can miss strong correlation in the 5f bands of plutonium, so the real states at the Fermi level may be quite different.", "r²SCAN can give a metal moments that are too large, or that the real one lacks, and can choose the wrong order."], "caution": "The crystal's structure or ground state is in some doubt; see the notes after the results.", "structure": {"cell": {"a": 6.954, "c": 16.965}, "sites": [["Ca", "3a", 0, 0, 0], ["Ca", "3b", 0, 0, 0.5], ["Ca", "9d", 0.5, 0, 0.5], ["Pu", "9e", 0.5, 0, 0], ["N", "6c", 0, 0, 0.2586], ["N", "18h", 0.1555, 0.8445, 0.5946]], "relaxed_in": "r²SCAN", "starting_structure": "a calculated one from the Alexandria database"}, "values": {"filled_shells": {"Pu 6d": {"electrons_per_atom": 1.8, "centre_eV": -2.96, "lower_mark_eV": -4.0, "upper_mark_eV": -1.6}, "Pu 5f": {"electrons_per_atom": 4.9, "centre_eV": -1.5, "lower_mark_eV": -2.8, "upper_mark_eV": -0.5}, "N 2p": {"electrons_per_atom": 4.2, "centre_eV": -2.39, "lower_mark_eV": -3.7, "upper_mark_eV": -1.3}}, "states_at_the_fermi_level_per_eV_per_atom": 0.15, "mean_states_per_eV_per_atom_in_ranges_from_the_fermi_level": {"−1.5 to 0 eV": 0.59, "−0.3 to 0 eV": 0.24, "0 to 0.3 eV": 0.15, "0 to 1.5 eV": 0.49}, "shares_at_the_fermi_level_percent": {"Pu 5f": 75, "N 2p": 13, "Ca 3d": 5, "Pu 6d": 4, "the rest": 3}, "states_at_the_fermi_level_per_eV_per_atom_of_its_element": {"Ca 3d": 0.024, "Pu 6d": 0.029, "Pu 5f": 0.58, "N 2p": 0.038}}, "ground_state": {"method": "r²SCAN", "program": "our DFT code", "energy_above_hull_meV_per_atom": 2, "magnetic_order": "ferromagnetic", "kind_of_order_is_decided_in_this_method": false}, "notes_on_the_results": {"notes": ["Within 1.5 eV of the Fermi level the density of states, per eV and atom and averaged over about 0.1 eV, is highest (1.35) at the lower end of that range. Within 1.5 eV of the Fermi level it is lowest (0.15) at the Fermi level.", "The remaining notes are on the crystal's structure and ground state.", "The magnetic order is undecided, since the lowest states are too close to rank with confidence.", "The ground state's bands, in r²SCAN, touch or overlap only slightly, and that functional can close a real gap.", "Spin–orbit coupling takes the ground state's density of states at the Fermi level from 0.15 to 0.21 per eV per atom."]}, "run_times": {"this_property": ["Our DFT code, r²SCAN single point with density of states, 2 runs (16 atoms, 6×6×6 k-mesh, 12×12×12 k-mesh for the density of states, spin-polarised): 1.8 to 2.1 min each on 16 vCPUs (AMD EPYC).", "Of these, the runs added for the analysis of the shells (methods run: r²SCAN) used 29 vCPU-minutes.", "Of these, the runs added for the analysis of the Fermi level (methods run: r²SCAN) used 33 vCPU-minutes.", "A calculation may also rest on runs that weren't added for it."]}}